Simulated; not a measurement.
{"formula": "Ag2NbV2S6", "space_group": "P-1", "property": "Bader charges", "method": {"name": "r²SCAN, with Bader's analysis of the density", "program": "our DFT code", "known_error": "In our tests on over 100 crystals, our DFT code's and VASP's mean charges of an element differed by 0.01 e in the median, and by about 0.3 e at most, in perchlorates, where our DFT code's match a calculation with all the electrons."}, "notes": ["A Bader charge is not an oxidation state: in a salt it's usually smaller, and in an alloy it also counts how the atoms share the space.", "Our own script averages the atoms' charges, and gives any maximum of the density on a bond between two like atoms of a non-metal or metalloid to those atoms.", "The remaining notes are on the crystal's structure and ground state.", "r²SCAN can choose the wrong magnetic order, or give one to a crystal that really has none."], "caution": "The crystal's structure or ground state is in some doubt; see the notes after the results.", "values": {"mean_charges_e": {"Ag": 0.46, "Nb": 1.99, "V": 1.48, "S": -0.98}, "mean_basin_volumes_Å3": {"Ag": 21.9, "Nb": 12.0, "V": 9.6, "S": 23.8}}, "structure": {"cell": {"a": 5.962, "b": 5.963, "c": 7.341, "alpha": 82.71, "beta": 74.25, "gamma": 60.03}, "sites": [["Ag", "2i", 0.2446, 0.2403, 0.4655], ["Nb", "1a", 0, 0, 0], ["V", "2i", 0.3445, 0.3537, 0.9975], ["S", "2i", 0.0759, 0.334, 0.8013], ["S", "2i", 0.2697, 0.0024, 0.1959], ["S", "2i", 0.4052, 0.6641, 0.7875]], "relaxed_in": "r²SCAN", "starting_structure": "a calculated one from the Alexandria database"}, "ground_state": {"method": "r²SCAN", "program": "our DFT code", "energy_above_hull_meV_per_atom": 50, "magnetic_order": "antiferromagnetic"}, "notes_on_the_results": {"notes": ["The remaining notes are on the crystal's structure and ground state.", "The crystal's relaxation began in space group C2/m with 11 atoms in the primitive cell, and didn't keep that symmetry.", "Calculated moments can open a gap as narrow as this crystal's in one that is really a metal, as r²SCAN's do in TaSe₂, though a real gap may also be wider."]}, "run_times": {"this_property": ["Our DFT code, r²SCAN single point with Bader charges (22 atoms, 100 k-points, spin-polarised): 1.7 min on 16 vCPUs (Intel Xeon)."]}}